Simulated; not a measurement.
{"material": "amorphous Ge₃₇Te₅₅Se₈", "family": "selector and phase-change alloys", "design": {"base": "Te", "second": "Ge", "second_percent": 37, "third": "Se", "third_percent": 8, "fourth": null, "fourth_percent": 0}, "nominal_atomic_percent": {"Ge": 37.0, "Se": 8.0, "Te": 55.0}, "method": "One cell of this glass, which learned potentials quenched from the melt and DFT then relaxed. One cell's values scatter about the glass's. The melts were cooled under a load, which was chosen to bring six trial glasses near their measured densities. So fast a quench leaves more disorder than a real glass has, and the composition may really crystallise or unmix. VASP then calculated the cells in r²SCAN+rVV10 at one k-point, without spin. A cell counts as relaxed if no force is over 0.15 eV/Å. A learned potential proposes how the ions follow a strain or a field, and directions in which it slides are pinned. That can leave one cell's modulus a fifth too high. The moduli are Voigt's averages, an upper bound. Neighbours are counted within 0.4 Å of the sum of their covalent radii but not across four-membered rings, and their means are over the atoms. The mean bond length averages each kind of bond's median. The formation energy is from the elements' crystals and molecules, whose runs had their own cutoff and k-meshes, with no correction. The electrons' responses are plain r²SCAN's. The spectrum is of independent electrons on a finer mesh, with the empty bands raised by HSE06's shift. Tauc's line is fitted where α is 100,000 to 400,000 per cm. The index is at 1550 nm, from that spectrum alone. The index leaves out the defects' absorption, below the Tauc gap or under 0.25 eV in r²SCAN. A nearly gapless cell's index can be a fifth from the others'.", "check_against_measurements": {"summary": "Against measurements on chalcogenide films and glasses, this method's mean error, and its root-mean-square error in a change, were: density 3% low and 4% (32 cases, and 1 with no value); Young's modulus 14% low and 20% (32 cases); index 7% high and 11% (18 cases); dielectric constant κ 4% high and 24% (8 cases, and 2 with no value); Tauc gap 22% low and 29% (27 cases). Over amorphous materials of all sorts, they were 1% high and 2% for 50 bond lengths, and 1% high and 13% for 53 coordination numbers. Between like materials the Tauc gap did no better than predicting no change. There were too few cases to judge dielectric constant κ. No formation energy or thermal conductivity was compared.", "properties": {"density": {"bar": "met", "least_change_taken_as_resolved": "10%"}, "Young's modulus": {"bar": "missed, with an error in a change of 20%, against a bar of 13% and 44% for predicting no change", "least_change_taken_as_resolved": "22%"}, "refractive index": {"bar": "missed, with an error in a change of 11%, against a bar of 3.5% and 22% for predicting no change", "least_change_taken_as_resolved": "13%"}, "mean bond length": {"bar": "missed, with an error in a change of 2.7% among films, against a bar of 2% and 22% for predicting no change", "least_change_taken_as_resolved": "4%"}, "mean coordination number": {"bar": "missed, with an error in a change of 13% (15% among films), against a bar of 10% and 69% for predicting no change", "least_change_taken_as_resolved": "17%"}}, "failed": {"Tauc gap, between like materials": "an error in a change of 29%, against a bar of 9% and 24% for predicting no change"}}, "atoms_in_the_cell": {"Ge": 37, "Se": 8, "Te": 55}, "density_g_per_cm3": 5.484, "youngs_modulus_gpa": 23.697, "mean_coordination": 2.82, "mean_bond_length_angstrom": 2.702, "formation_energy_ev_per_atom": 0.031, "refractive_index": 4.782, "bulk_modulus_gpa": 18.579, "shear_modulus_gpa": 9.203, "hse06_gap_between_levels_at_gamma_ev": 0.304, "failures": ["It gave no response to a field. Its gap in r²SCAN is under 0.25 eV, which is too narrow for a finite field."], "structure_from_the_learned_potential": {"cubic_cell_side_angstrom": 14.516, "positions_angstrom": {"Ge": [[0.531, 6.695, 12.679], [10.873, 2.873, 9.603], [8.844, 5.482, 2.32], [0.474, 13.465, 3.196], [3.89, 2.313, 7.152], [9.391, 14.046, 9.182], [13.627, 2.227, 2.756], [6.837, 9.696, 5.873], [3.55, 8.411, 5.633], [4.548, 13.457, 0.769], [12.701, 9.871, 10.66], [8.213, 0.16, 1.975], [11.679, 7.597, 14.145], [10.74, 8.777, 2.933], [0.134, 1.732, 6.063], [10.458, 3.862, 3.304], [5.394, 5.694, 7.305], [1.975, 13.163, 7.558], [6.148, 7.046, 11.852], [4.128, 5.853, 14.102], [11.86, 11.585, 14.072], [7.413, 2.568, 8.293], [13.83, 9.899, 3.899], [8.707, 5.935, 8.521], [11.513, 7.078, 5.565], [4.781, 13.087, 4.309], [6.595, 3.24, 4.844], [5.9, 13.358, 8.786], [14.39, 10.082, 7.235], [11.819, 6.317, 10.483], [11.396, 13.342, 10.496], [2.61, 2.466, 3.081], [1.155, 1.268, 9.449], [3.931, 9.38, 9.062], [2.367, 3.155, 12.306], [9.747, 0.212, 13.406], [11.099, 12.205, 2.977]], "Se": [[13.684, 11.613, 1.964], [11.332, 10.22, 4.73], [0.234, 11.65, 5.491], [3.236, 0.1, 9.255], [5.678, 7.633, 4.973], [12.64, 4.292, 9.103], [14.267, 14.38, 8.152], [7.884, 4.758, 6.515]], "Te": [[9.674, 12.257, 12.353], [9.13, 1.715, 4.027], [10.533, 9.053, 11.764], [1.973, 4.447, 0.021], [3.871, 9.183, 1.739], [1.919, 8.398, 3.585], [4.959, 6.604, 1.924], [0.359, 1.587, 11.895], [12.735, 5.36, 12.991], [8.251, 12.004, 7.934], [14.509, 8.764, 0.028], [4.376, 10.727, 6.666], [10.278, 1.393, 7.537], [2.086, 5.048, 10.51], [10.485, 7.747, 8.023], [11.623, 14.113, 0.615], [8.797, 7.439, 4.056], [9.27, 6.123, 14.336], [1.545, 10.792, 9.154], [7.302, 0.571, 10.411], [6.786, 12.509, 14.406], [13.848, 11.999, 11.813], [5.48, 0.647, 2.535], [4.073, 4.292, 5.199], [6.212, 0.92, 6.342], [2.981, 12.165, 2.411], [0.51, 3.987, 4.034], [0.799, 0.948, 1.277], [3.63, 7.761, 12.274], [6.601, 11.161, 10.273], [6.697, 4.012, 2.089], [4.57, 1.758, 12.574], [12.587, 7.098, 2.375], [14.237, 7.68, 6.209], [12.771, 0.462, 4.502], [2.392, 0.579, 5.128], [11.604, 4.364, 5.586], [9.773, 10.465, 1.231], [6.683, 11.102, 3.508], [7.423, 8.479, 13.668], [12.091, 10.78, 8.279], [1.424, 10.607, 13.064], [1.3, 3.53, 8.131], [11.491, 1.322, 11.697], [3.078, 14.004, 13.241], [14.216, 7.801, 10.216], [8.95, 4.33, 10.59], [5.123, 3.715, 9.223], [6.837, 7.589, 9.362], [5.331, 10.532, 13.043], [11.85, 3.244, 1.236], [6.035, 4.603, 12.812], [8.154, 1.996, 14.321], [2.855, 7.124, 7.781], [8.609, 12.903, 4.375]]}}, "structure_relaxed_by_dft": {"cubic_cell_side_angstrom": 14.628, "positions_angstrom": {"Ge": [[0.599, 6.875, 12.876], [11.085, 2.806, 9.64], [8.895, 5.487, 2.355], [0.446, 13.667, 3.227], [3.86, 2.438, 7.201], [9.493, 14.106, 9.182], [13.746, 2.221, 2.819], [6.949, 9.693, 5.935], [3.61, 8.522, 5.627], [4.487, 13.506, 0.713], [12.808, 9.945, 10.675], [8.205, 0.071, 2.03], [11.751, 7.552, 14.322], [10.856, 8.891, 2.918], [14.524, 1.699, 6.244], [10.443, 3.826, 3.367], [5.408, 5.753, 7.502], [1.95, 13.346, 7.749], [6.222, 7.023, 11.861], [4.293, 5.955, 14.258], [11.799, 11.504, 13.935], [7.55, 2.55, 8.337], [13.983, 10.105, 3.885], [8.903, 5.955, 8.574], [11.638, 7.115, 5.619], [4.709, 13.217, 4.301], [6.633, 3.309, 4.867], [5.92, 13.49, 8.755], [14.594, 10.162, 7.256], [12.011, 6.255, 10.751], [11.468, 13.311, 10.544], [2.57, 2.653, 3.401], [1.087, 1.376, 9.606], [3.968, 9.444, 9.112], [2.476, 3.299, 12.419], [9.796, 0.1, 13.49], [11.223, 12.398, 2.885]], "Se": [[13.751, 11.823, 2.021], [11.48, 10.343, 4.713], [0.415, 11.722, 5.537], [3.125, 0.181, 9.503], [5.741, 7.67, 5.069], [12.841, 4.337, 9.261], [14.32, 14.532, 8.306], [7.777, 4.929, 6.634]], "Te": [[9.635, 12.258, 12.332], [9.055, 1.692, 4.117], [10.581, 9.224, 11.763], [2.084, 4.602, 0.053], [3.975, 9.274, 1.712], [2.034, 8.5, 3.536], [5.238, 6.777, 1.935], [0.306, 1.913, 12.043], [13.027, 5.352, 13.227], [8.201, 12.161, 7.936], [0.005, 8.899, 0.049], [4.506, 10.765, 6.789], [10.451, 1.338, 7.545], [2.364, 5.176, 10.472], [10.672, 7.805, 8.066], [11.821, 14.072, 0.4], [8.962, 7.507, 4.097], [9.338, 6.146, 14.488], [1.56, 10.843, 9.27], [7.408, 0.545, 10.406], [6.728, 12.406, 14.593], [13.915, 12.114, 11.844], [5.467, 0.574, 2.478], [4.052, 4.396, 5.28], [6.18, 0.995, 6.351], [2.896, 12.295, 2.403], [0.366, 4.091, 4.124], [0.872, 1.005, 1.34], [3.636, 7.645, 12.197], [6.346, 11.259, 10.328], [6.741, 4.026, 2.057], [4.636, 1.805, 12.72], [12.632, 7.089, 2.331], [14.466, 7.729, 6.261], [12.806, 0.391, 4.504], [2.27, 0.658, 5.311], [11.466, 4.414, 5.706], [9.824, 10.6, 1.252], [6.693, 11.212, 3.631], [7.455, 8.52, 13.696], [12.239, 10.824, 8.256], [1.403, 10.784, 13.239], [1.34, 3.6, 8.176], [11.604, 1.173, 11.723], [3.167, 14.084, 13.177], [14.312, 7.806, 10.337], [9.054, 4.221, 10.567], [5.259, 3.683, 9.308], [6.962, 7.584, 9.361], [5.319, 10.507, 13.031], [11.87, 3.127, 1.327], [6.175, 4.61, 12.927], [8.254, 1.909, 14.459], [2.766, 7.223, 7.738], [8.65, 12.99, 4.48]]}}, "run_times": ["melt and quench on a learned NEP in LAMMPS, and an anneal on PET-MAD-S 1.6, 6 runs (100 atoms): 1,004 to 1,510 s each on 4 vCPUs (AMD EPYC).", "r²SCAN+rVV10 relaxation in VASP, 6 runs (100 atoms): 862 to 1,244 s each on 16 vCPUs (AMD EPYC, Intel Xeon).", "r²SCAN response to a field in VASP, 2 runs (100 atoms): 2,919 to 4,714 s each on 16 vCPUs (AMD EPYC, Intel Xeon).", "r²SCAN+rVV10 force constants in VASP, 2 runs (100 atoms): 682 to 760 s each on 16 vCPUs (AMD EPYC).", "r²SCAN+rVV10 elastic constants in VASP, 6 runs (100 atoms): 1,078 to 1,733 s each on 16 vCPUs (AMD EPYC, Intel Xeon).", "HSE06 levels in VASP, 4 runs (100 atoms): 190 to 355 s each on 16 vCPUs (AMD EPYC, Intel Xeon).", "r²SCAN optical spectrum in VASP, 4 runs (100 atoms): 451 to 964 s each on 16 vCPUs (AMD EPYC, Intel Xeon).", "r²SCAN response to a field in VASP, with no result, 2 runs: 91 to 116 s each on 16 vCPUs (AMD EPYC, Intel Xeon)."]}